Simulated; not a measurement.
{"formula": "RhPtSb2", "space_group": "P-3m1", "property": "Mössbauer parameters", "of": {"nucleus": "121Sb"}, "method": {"name": "r²SCAN", "program": "dft", "known_error": "In our tests its isomer shifts missed 16 measured ones by 0.5 mm/s on average, and its quadrupole couplings missed 83 measured ones of various elements, three of them Sb's, by 10% in the median."}, "notes": ["The parameters are for atoms at rest. Velocities are for the γ ray of 37.13 keV. The coupling is eQVzz, for the ground level's tabulated quadrupole moment Q of −543 mb (Stone, IAEA, INDC(NDS)-0833, 2021).", "The isomer shift is against InSb, from the density at the nucleus by a straight line that is fitted to the measured shifts of 16 sites. In our tests that line put InSb itself at +0.47 mm/s, and not at zero. How well it ranks similar crystals hasn't been tested.", "Spin–orbit coupling is left out, which can move the gradients at and beside Pt and Sb. In our tests it moved some heavy elements' by next to nothing, and Bi's in Bi₂Se₃ by over half."], "values": {"sites": {"Sb": {"isomer_shift_mm_per_s": 0.5, "quadrupole_coupling_mm_per_s": -2.93, "Vzz_1e21_V_per_m2": 6.68, "asymmetry": 0, "Vzz_axis": "along c"}}}, "structure": {"cell": {"a": 4.073, "c": 5.548}, "sites": [["Rh", "1a", 0, 0, 0], ["Pt", "1b", 0, 0, 0.5], ["Sb", "2d", "1/3", "2/3", 0.2408]], "relaxed_in": "r²SCAN", "starting_structure": "a guess, made by putting other elements into another crystal's structure, and relaxing or resizing it with learned potentials"}, "ground_state": {"method": "r²SCAN", "program": "dft", "energy_above_hull_meV_per_atom": 2, "magnetic_order": "none"}, "notes_on_the_results": {"notes": ["By Löwdin's projections, Sb's valence shell holds 1.66 s and 3.25 p electrons, of which the p orbital along the axis of Vzz holds 1.05 electrons, and the two across it 1.10 each on average. These counts move charge from anions to cations, so they compare only between sites with like neighbours, and to about 0.03 electron. In our tests an imbalance of under 0.2 electron followed the gradient poorly. In a few test crystals an s electron was worth about −19 mm/s of shift, and a p electron +1."]}, "run_times": {"this_property": ["r²SCAN single point with electric field gradients, 2 runs (4 atoms): 13 s (6,000 k-points) and 19 s (15,360 k-points) on 16 vCPUs (AMD EPYC).", "r²SCAN single point (4 atoms, 3,072 k-points): 26 s on 4 vCPUs (AMD EPYC).", "Together these used 10 vCPU-minutes."]}}